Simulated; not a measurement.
{"formula": "V2IrGa", "space_group": "Immm", "property": "magnetocrystalline anisotropy and orbital moments", "method": {"name": "r²SCAN with spin–orbit coupling, in the projected form, by second variation, summed by tetrahedra", "program": "dft", "known_error": "On 20 ferromagnetic metals in our tests, given their measured structures and orders, it had the measured easy direction for 16 and the anisotropy constant within a factor of two for 10, but another order can reverse its sign. r²SCAN has no unique form for spins that can tilt. On 60 random magnets with small cells, in the DFT code but with smearing, older PAW data and coarser k-meshes, the spin–orbit part in its multicollinear form, which we trust less, differed from the projected form's by a median of 21%, and had the other sign for 6. In the projected form, second variation came within 10% of self-consistent runs for 56 of the 58 of those that had both."}, "notes": ["In the calculated order, spins are opposed in all of the V–V pairs at 2.56 Å and in none at 3.07 Å. The real crystal's pattern can be another.", "With so heavy an element, second variation can be a third off a self-consistent result.", "The anisotropy is for 0 K, and includes the dipolar energy. We haven't tested the orbital moments against measurements.", "The remaining notes are on the crystal's structure and ground state.", "r²SCAN can give a metal moments that are too large, or that the real one lacks, and can choose the wrong order."], "structure": {"cell": {"a": 3.071, "b": 4.1, "c": 8.687}, "sites": [["V", "4i", 0, 0, 0.2453], ["Ir", "2b", 0, 0.5, 0.5], ["Ga", "2d", 0.5, 0, 0.5]], "relaxed_in": "r²SCAN", "starting_structure": "a calculated one from the Alexandria database"}, "values": {"anisotropy_constant_MJ_per_m3": 2.42, "anisotropy_energy_meV_per_magnetic_atom": 0.41, "easy_axis": "a", "hard_axis": "c", "direction_is_clear_of_the_k_point_error": true, "orbital_moments_μB": {"spins along a": {"V": -0.004, "Ir": 0.024}, "spins along b": {"V": -0.006, "Ir": 0.043}}}, "ground_state": {"method": "r²SCAN", "program": "dft", "energy_above_hull_meV_per_atom": 76, "magnetic_order": "antiferromagnetic"}, "notes_on_the_results": {"notes": ["Spin–orbit coupling is added to the collinear state by second variation. In r²SCAN the spin moments within atomic spheres are V ±1.07, Ir ±0.14 μB.", "The easiest direction is a. Spins along b cost 0.41 meV per magnetic atom more, and along c, the hardest, 0.85. The barrier between the first two is K = 2.42 MJ/m³, to within about 0.14 from the k-points and how they are summed.", "In meV per magnetic atom, the energy along b less that along a is made of +0.389 from spin–orbit coupling in second variation with smearing, +0.012 from removing the smearing and +0.011 from the dipolar fields between the atoms (without a sample's shape). Half the change in each element's spin–orbit energy is V −0.006, Ir +0.355, Ga +0.012. That splits what two elements cause together equally between them, and would add up to the first part if second order were exact.", "Orbital moments are means over a site's atoms, projected on orthogonalised (Löwdin) atomic orbitals, in second variation, and positive where parallel to the atom's spin.", "The dipolar part is summed over the spin density of the run without spin–orbit coupling. It leaves out each atom's field on itself, taking an atom to be all the points that lie nearest to it.", "In its projected form, r²SCAN sees the spin density only along the direction that is being tested, so a tilt of the spins away from that direction has no exchange field.", "The finest k-mesh has 11,664 points. The directions' energies are summed on it by tetrahedra, which have no smearing but converge more slowly with the k-mesh. The density, the spin and orbital moments and the elements' shares have a Gaussian smearing of 0.1 eV. The PAW data and the cutoff, of 627 eV, are the defaults of the DFT code."]}, "run_times": {"this_property": ["r²SCAN single point (8 atoms, 432 k-points, spin-polarised): 27 s on 4 vCPUs (Intel Xeon).", "NumPy and SciPy, dipolar sum over the spin density: 4 s on 4 vCPUs (Intel Xeon).", "r²SCAN single point with force-theorem magnetic anisotropy, continued from the converged state, 2 runs (8 atoms, 432 k-points, spin-polarised): 5.6 min (3,456-point k-mesh for the non-self-consistent bands) and 14 min (11,664-point k-mesh for the non-self-consistent bands) on 4 vCPUs (Intel Xeon).", "Together these used 80 vCPU-minutes."]}}